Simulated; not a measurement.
{"formula": "V5Ge3", "space_group": "I4/mcm", "property": "relaxed structure and ground state", "method": {"name": "r²SCAN-L", "program": "VASP 6.6.1", "in_general": "The crystal is relaxed with density functional theory in VASP, a plane-wave PAW code, using r²SCAN-L, a meta-GGA functional that takes the density's Laplacian in place of the orbitals' kinetic energy, with spin. DFT starts from a learned potential's guess (PET-MAD or PET-OMat) where that lies near the starting structure, and from the starting structure too where the guess goes far. A few collinear magnetic orders are tried wherever a moment survives, and the relaxation keeps the starting symmetry unless such an order lowers it. All this is at 0 K, for perfectly ordered crystals, without zero-point energy, spin–orbit coupling, a Hubbard U or long-range dispersion forces. VASP gives the energies, forces and stresses, and our own optimiser moves the atoms and the cell, with the stress corrected for the finite cutoff. With moments it converges badly in VASP at these settings. In our tests on 16 small magnets a tenth of its runs failed, and only four crystals had a result after four or more hours on 16 CPUs. Four elements that it doesn't take here converged in it to energies that seem too low by over 0.1 eV per atom, and a compound could do the same.", "caveats": ["In our tests this functional took one or more elements, which it isn't run on, to energies that seem too low by over 0.1 eV per atom. A compound could do the same."]}, "caution": "Some of these results are doubtful; see the notes after them.", "structure": {"cell": {"a": 9.542, "c": 4.82}, "sites": [["V", "4b", 0, 0.5, 0.25], ["V", "16k", 0.0753, 0.2289, 0], ["Ge", "4a", 0, 0, 0.25], ["Ge", "8h", 0.166, 0.666, 0]], "relaxed_in": "r²SCAN-L", "starting_structure": "a calculated one from the Materials Project", "before_relaxation": {"space_group": "I4/mcm", "cell": {"a": 9.576, "c": 4.853}, "sites": [["V", "4b", 0, 0.5, 0.25], ["V", "16k", 0.0749, 0.2286, 0], ["Ge", "4a", 0, 0, 0.25], ["Ge", "8h", 0.1664, 0.6664, 0]]}}, "values": {"volume_Å3_per_atom": 13.72, "density_g_per_cm3": 7.15, "formation_energy_eV_per_atom": -0.345, "band_gap_eV": 0.0, "magnetic_order": "none"}, "notes_on_the_results": {"notes": ["Relaxed V₅Ge₃: space group I4/mcm, 16 atoms in the primitive cell, 13.72 Å³ per atom, 7.15 g/cm³", "Neighbours: V1 has 10 V (2 at 2.41 and 8 at 2.94 Å) and 4 Ge at 2.54 Å. V2 has 6 Ge at 2.51 to 2.75 Å and 9 V at 2.64 to 3.25 Å. Ge1 has 2 Ge at 2.41 Å and 8 V at 2.60 Å. Ge2 has 10 V (2 at 2.51, 4 at 2.54 and 4 at 2.75 Å).", "Formation energy: −0.345 eV per atom, from bcc V (space group Im-3m) and Ge (space group Fd-3m).", "Magnetism: no moments. No lower state came from starting with parallel or opposed spins. But a rougher run with a net moment of 2 μB held in the primitive cell lay 26 meV per atom lower, so a state with moments probably lies lower. The largest moment on an atom in the run that had moments, 0.21 μB, counts as the crystal's, although the results here are for the state without any.", "Band gap (r²SCAN-L): none, so it is a metal. The density of states at the Fermi level, averaged over about 0.1 eV, is 0.58 per eV per atom."], "on_the_method": {"caveats": ["Magnetism: no moments. No lower state came from starting with parallel or opposed spins. But a rougher run with a net moment of 2 μB held in the primitive cell lay 26 meV per atom lower, so a state with moments probably lies lower."]}}, "run_times": {"this_calculation": ["VASP, r²SCAN-L single point, 2 runs (16 atoms, light settings): 9.2 min (160 k-points) and 9.3 min (24 k-points, spin-polarised) on 4 vCPUs (AMD EPYC).", "VASP, r²SCAN-L single point, 16 runs: from 5.6 min (16 atoms, 160 k-points, spin-polarised, light settings) to 5.8 h (32 atoms, 108 k-points, spin-polarised) on 16 vCPUs, summing to 18 h.", "The learned potential PET-OMat, finite-difference Hessian to precondition DFT's relaxation, 2 runs: 11 s (16 atoms) and 12 s (32 atoms) on 4 vCPUs.", "VASP, r²SCAN-L relaxation (16 atoms, 96 k-points, 4 steps): 7.4 min on 16 vCPUs (Intel Xeon).", "VASP, r²SCAN-L single point, with its SCF unconverged (32 atoms, 80 k-points, spin-polarised, light settings): 3.8 h on 16 vCPUs (Intel Xeon).", "VASP, check of an input that wasn't run, unfinished: 2 s on 16 vCPUs (AMD EPYC).", "VASP, check of an input that wasn't run, unfinished: 2 s on 32 vCPUs (AMD EPYC).", "VASP, r²SCAN-L relaxation, with its SCF unconverged, 2 runs (32 atoms, 54 k-points, spin-polarised): 3.8 to 4.0 h each on 32 vCPUs (AMD EPYC).", "VASP, r²SCAN-L single point with band energies (16 atoms, 192 k-points, bands at 82 k-points): 12 min on 16 vCPUs (AMD EPYC).", "Together these used 597 vCPU-hours."]}}